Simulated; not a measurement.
{"formula": "Cu6GaGe", "space_group": "P-6m2", "property": "plasma frequency and Fermi velocity", "method": {"name": "r²SCAN", "program": "The DFT code and BoltzTraP2 26.3.1", "known_error": "In our tests on 28 metals, its plasma frequencies missed the measured ones by 13% in the median and were mostly too high, most of all in the magnets Fe and FeSn, at 1.7 and 2.6 times the measured."}, "notes": ["BoltzTraP2 interpolated the bands from 189 irreducible k-points. The sums over the Fermi surface are at 300 K, without spin–orbit coupling. The plasma frequency is Drude's, unscreened. All electrons are taken to have one mean free path λ, which isn't calculated. Correlations that make electrons heavier are left out."], "values": {"plasma_frequency_eV": 7.42, "rms_fermi_velocity_1e5_m_per_s": 9.36, "resistivity_times_mean_free_path_1e-16_ohm_m2": 8.72, "lowest_plasma_frequency_eV": 7.13, "highest_plasma_frequency_eV": 7.96, "resistivity_times_mean_free_path_along_best_axis_1e-16_ohm_m2": 7.79, "resistivity_times_mean_free_path_along_worst_axis_1e-16_ohm_m2": 9.29}, "structure": {"cell": {"a": 5.212, "c": 4.169}, "sites": [["Cu", "3j", 0.5021, 0.4979, 0], ["Cu", "3k", 0.8321, 0.1679, 0.5], ["Ga", "1a", 0, 0, 0], ["Ge", "1d", "1/3", "2/3", 0.5]], "relaxed_in": "r²SCAN", "starting_structure": "a calculated one from the Alexandria database"}, "ground_state": {"method": "r²SCAN", "program": "dft", "energy_above_hull_meV_per_atom": 16, "magnetic_order": "none"}, "notes_on_the_results": {"notes": ["The plasma frequency is 7.13 eV in the ab plane and 7.96 along c, with a root mean square of 7.42. On their own k-mesh, these sums have 0.29 states per eV and atom at the Fermi level.", "The resistivity times λ is 9.29 × 10⁻¹⁶ Ω m² in the ab plane and 7.79 along c, with a harmonic mean of 8.72."]}, "run_times": {"this_property": ["r²SCAN single point with band energies, 2 runs (8 atoms, 640 k-points): 14 s (bands at 72 k-points) and 33 s (bands at 189 k-points) on 4 vCPUs (AMD EPYC).", "r²SCAN single point with band energies (8 atoms, 640 k-points, bands at 320 k-points): 16 s on 16 vCPUs (AMD EPYC).", "BoltzTraP2, band interpolation and Boltzmann transport, 2 runs (8 atoms, 5 bands): 9 s (72 irreducible k-points) and 9 s (189 irreducible k-points) on 4 vCPUs (AMD EPYC).", "Together these used 8.6 vCPU-minutes."]}}